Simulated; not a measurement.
{"formula": "HgInVI6", "space_group": "P312", "property": "altermagnetism and spin splitting", "method": {"name": "r²SCAN+U+rVV10 (U = 1 eV on V)", "program": "dft", "known_error": "Its classing of a given order agreed with a second analysis for all 137 antiferromagnets in our tests, so it is as sure as the calculated order and structure."}, "notes": ["These values belong to the calculated collinear order, which may well not be the real one, and another order would have others.", "The values leave out spin–orbit coupling.", "The remaining notes are on the crystal's structure and ground state.", "r²SCAN+U+rVV10 can choose the wrong magnetic order, or give one to a crystal that really has none."], "caution": "The crystal's structure or ground state is in some doubt; see the notes after the results.", "values": {"is_altermagnet": false, "largest_spin_moment_within_a_sphere_μB": 2.64}, "structure": {"cell": {"a": 7.353, "c": 7.021}, "sites": [["Hg", "1a", 0, 0, 0], ["In", "1d", "1/3", "2/3", 0.5], ["V", "1f", "2/3", "1/3", 0.5], ["I", "6l", 0.3597, 0.0079, 0.2641]], "relaxed_in": "r²SCAN+U+rVV10 (U = 1 eV on V)", "starting_structure": "a calculated one from the Alexandria database"}, "ground_state": {"method": "r²SCAN+U+rVV10", "program": "dft", "energy_above_hull_meV_per_atom": 103, "magnetic_order": "antiferromagnetic", "kind_of_order_is_decided_in_this_method": false}, "notes_on_the_results": {"notes": ["In the calculated order, spins are opposed in all of the V–V pairs at 7.02 Å and in 2/3 at 7.35 Å. The real crystal's pattern can be another.", "It isn't an altermagnet, since a translation takes one spin's atoms to the other's, which makes the two spins' bands the same at every k-point. None of the orders that were searched is one.", "The remaining notes are on the crystal's structure and ground state.", "The crystal's relaxation moved far from the starting structure.", "The crystal's strongest bonds, judged by their lengths, formed layers before its relaxation, and now form a three-dimensional network.", "The magnetic order is undecided, since the lowest states are too close to rank with confidence.", "In its magnetic order, a distortion strains the crystal by up to 0.2% and shifts atoms by up to 0.01 Å, which is averaged out in the structure that is given.", "The crystal comes out as a metal with its U, which suits insulators: a U favours moments, and an order of charges or orbitals that would open a gap can be missed."]}}